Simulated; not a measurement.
{"formula": "Pt6CuGa", "space_group": "P4/mmm", "property": "relaxed structure and formation energy", "method": {"name": "r²SCAN", "program": "our DFT code", "known_error": "On alloys and other crystals with few anions or none in our tests, it missed measured formation enthalpies by 0.05 eV per atom and volumes by 1.5% on average. Its competing phases and elements may have used any of our builds. Put on one zero, their energies agreed within 0.13 meV per atom in nine of ten, but about one magnetic run in fifty ended in another state."}, "notes": ["A learned potential took the relaxation's first steps, and DFT finished it. No distortion of lower symmetry was looked for, except any that an order of spins or orbitals brings, so the crystal may be unstable against one.", "The values with spin–orbit coupling rest on a further run, with no atom moved. All the others leave it out. In our tests on six compounds, our DFT code and VASP differed by 0.01 eV per atom on average in the coupling's effect on the formation energy.", "The hull is built from a list of measured and predicted phases of these elements, in the same method. Most of those were relaxed by a learned potential and then loosely by DFT, which in a few left the potential's cell as it was.", "In our tests the cohesive energies of 22 transition metals missed by 0.4 eV per atom on average, and a compound carries its elements' errors in proportion.", "The states at the Fermi level are averaged over about 0.1 eV.", "A label such as Pt1 counts that element's sites, in the structure's order.", "The formation energy is relative to fcc Pt, fcc Cu and α-Ga.", "Our list of phases has no other structure of this formula, so none was compared."], "values": {"formation_energy_eV_per_atom": -0.27, "energy_above_hull_meV_per_atom": 40, "cohesive_energy_eV_per_atom": 5.37, "band_gap_eV": 0.0, "states_at_fermi_level_per_eV_per_atom": 0.98, "unenhanced_sommerfeld_coefficient_mJ_per_K2_per_mol_of_atoms": 2.31, "density_g_per_cm3": 18.43, "volume_Å3_per_atom": 14.68, "magnetic_order": "none", "formation_energy_with_spin_orbit_eV_per_atom": -0.248, "band_gap_with_spin_orbit_eV": 0.0, "states_at_fermi_level_with_spin_orbit_per_eV_per_atom": 0.94, "dimensions_of_bonding": 3, "is_polar": false, "nearest_neighbours_Å": {"Pt–Cu": 2.74, "Pt–Pt": 2.74, "Pt–Ga": 2.75}, "neighbours": {"Pt1": "8 Pt at 2.74 Å and 4 Cu at 2.75 Å [cuboctahedron]", "Pt2": "8 Pt at 2.75 Å and 4 Ga at 2.75 Å [cuboctahedron]", "Pt3": "8 Pt (2 at 2.74 and 6 at 2.75 Å), 2 Cu at 2.74 Å and 2 Ga at 2.75 Å [cuboctahedron]", "Cu": "12 Pt (8 at 2.74 and 4 at 2.75 Å) [cuboctahedron]", "Ga": "12 Pt at 2.75 Å [cuboctahedron]"}, "shortest_distances_of_other_pairs_Å": {"Cu–Ga": 3.88, "Cu–Cu": 3.89, "Ga–Ga": 3.89}, "lowest_mixture_of_other_formulas": [{"formula": "Pt3Cu", "space_group": "Cmmm", "share_of_atoms": 0.5, "formation_energy_eV_per_atom": -0.141, "structure_is_from": "Alexandria"}, {"formula": "Pt3Ga", "space_group": "P4/mbm", "share_of_atoms": 0.5, "formation_energy_eV_per_atom": -0.48, "structure_is_from": "the Materials Project"}], "energy_above_that_mixture_meV_per_atom": 40}, "structure": {"cell": {"a": 3.893, "c": 7.752}, "sites": [["Pt", "1a", 0, 0, 0], ["Pt", "1b", 0, 0, 0.5], ["Pt", "4i", 0, 0.5, 0.2489], ["Cu", "1c", 0.5, 0.5, 0], ["Ga", "1d", 0.5, 0.5, 0.5]], "relaxed_in": "r²SCAN", "before_relaxation": {"source": "a calculated one from the Alexandria database", "space_group": "P4/mmm", "cell": {"a": 3.93, "c": 7.83}, "sites": [["Pt", "1a", 0, 0, 0], ["Pt", "1b", 0, 0, 0.5], ["Pt", "4i", 0, 0.5, 0.2485], ["Cu", "1c", 0.5, 0.5, 0], ["Ga", "1d", 0.5, 0.5, 0.5]]}}, "notes_on_the_results": {"notes": ["No lower state came from starting with parallel or opposed spins."]}, "run_times": {"relaxation_and_ground_state": ["The learned potential PET-MAD, first guess at the structure, which DFT may not use (8 atoms): 12 s on 4 vCPUs (AMD EPYC).", "Our DFT code, r²SCAN single point, 11 runs (8 atoms): from 7 s (294 k-points, light settings) to 31 s (810 k-points) on 4 vCPUs, summing to 3.6 min.", "Our DFT code, r²SCAN relaxation (8 atoms, 300 k-points, 4 steps): 13 s on 4 vCPUs (AMD EPYC).", "Our DFT code, r²SCAN single point with band energies (8 atoms, 384 k-points, bands at 175 k-points): 19 s on 4 vCPUs (AMD EPYC).", "Our DFT code, r²SCAN single point with density of states (8 atoms, 144 k-points, 1,152-point k-mesh for the density of states): 16 s on 4 vCPUs (AMD EPYC).", "Our DFT code, r²SCAN+SOC single point with density of states (8 atoms, 144 k-points, 1,152-point k-mesh for the density of states): 15 s on 16 vCPUs (AMD EPYC).", "Together these used 22 vCPU-minutes."]}}